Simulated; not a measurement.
{"formula": "RbPuTe2", "space_group": "R-3m", "property": "orbital make-up of the electronic states", "method": {"name": "r²SCAN+rVV10, with Löwdin's projections of the states", "program": "our DFT code", "known_error": "In our tests on 61 crystals, our DFT code and VASP agreed within 0.05 eV on a centre and 1 point on a share nine times in ten, but another choice of orbitals often changes a share by 10 to 60% of itself, and typically moves a centre by 0.1 eV, or by 0.3 for an early metal's d and 0.7 for a metal's p."}, "notes": ["Our DFT code projects the states on free atoms' orbitals, made orthogonal by Löwdin's method, and our own script averages over energy, so counts and shares are approximate.", "A shell's centre is the mean energy of the middle 80% of its filled states, over all its element's atoms, and its marks are the means around their 10% and 90% points. Its count includes its share of the bonds, so a formally empty shell has one too.", "Energies are from the valence-band top, and states are counted down to −12 eV, or −17 for Rb 4p, Pu 6d, Te 5s and Te 5p. A shell may have gaps between its marks, so its centre is a mean and needn't be a level. Weight in a distant band can pull a mark far out, and the centre too.", "In reality the 5f states of Pu are much changed by spin–orbit coupling and by correlation, which are left out, so their figures are only a rough guide.", "The shares of the highest filled and the lowest empty state are means over any states that are degenerate with them. Those within 0.3 eV can differ, since a flatter band nearby can outweigh that state.", "The rest of the states lies in shells that aren't named, such as most elements' outer s, or in no orbital, as between the atoms. Most metals' empty p shells aren't projected on, so their neighbours' counts and shares take in part of that weight.", "The d shell of Pu is wide enough to take in part of the neighbours' states, so its weight in the filled states can be too high.", "These states are calculated without spin–orbit coupling, which would split Rb 4p and Te 5p.", "The remaining notes are on the crystal's structure and ground state.", "A partly filled 5f shell has several states in r²SCAN, and a calculation can end in one that is up to 0.1 eV per atom above the lowest, with another gap and another ranking of the magnetic orders.", "r²SCAN+rVV10 can choose the wrong magnetic order, or give one to a crystal that really has none."], "caution": "The crystal's structure or ground state is in some doubt; see the notes after the results.", "structure": {"cell": {"a": 4.621, "c": 25.049}, "sites": [["Rb", "3a", 0, 0, 0], ["Pu", "3b", 0, 0, 0.5], ["Te", "6c", 0, 0, 0.2345]], "relaxed_in": "r²SCAN+rVV10", "starting_structure": "a calculated one from the Alexandria database"}, "values": {"filled_shells": {"Rb 4p": {"electrons_per_atom": 6.0, "centre_eV": -11.86, "lower_mark_eV": -12.0, "upper_mark_eV": -11.4}, "Pu 6d": {"electrons_per_atom": 2.1, "centre_eV": null, "lower_mark_eV": null, "upper_mark_eV": -1.9}, "Pu 5f": {"electrons_per_atom": 5.3, "centre_eV": -1.26, "lower_mark_eV": -2.2, "upper_mark_eV": -0.7}, "Te 5s": {"electrons_per_atom": 1.7, "centre_eV": -10.7, "lower_mark_eV": -11.4, "upper_mark_eV": -10.2}, "Te 5p": {"electrons_per_atom": 4.6, "centre_eV": -2.34, "lower_mark_eV": -3.4, "upper_mark_eV": -1.4}}, "shares_within_0.3_eV_of_the_valence_band_top_percent": {"Te 5p": 59, "Pu 5f": 34, "Pu 6d": 4, "the rest": 2}, "shares_within_0.3_eV_of_the_conduction_band_bottom_percent": {"Pu 5f": 91, "Te 5p": 5, "Pu 6d": 3, "the rest": 1}, "shares_of_the_highest_filled_state_percent": {"Te 5p": 69, "Pu 5f": 30, "the rest": 1}, "shares_of_the_lowest_empty_state_percent": {"Pu 5f": 99}, "other_spins_edge_below_the_valence_band_top_eV": 1.09, "other_spins_edge_above_the_conduction_band_bottom_eV": 1.21, "top_and_bottom_have_opposite_spins": false}, "ground_state": {"method": "r²SCAN+rVV10", "program": "our DFT code", "energy_above_hull_meV_per_atom": 0, "magnetic_order": "ferromagnetic", "kind_of_order_is_decided_in_this_method": false}, "notes_on_the_results": {"notes": ["Part of Pu 6d lies far down, among the s bands, which pull its lower mark down to −10.7 eV, and can pull its centre too, which comes out at −3.80 eV, so neither is given as a value.", "The highest energy at which Rb 4p holds most of the states is −11.70 eV, and the next band begins 0.25 eV above that.", "The remaining notes are on the crystal's structure and ground state.", "The ground state's moments on plutonium are the spins alone, without the orbital moments that spin–orbit coupling brings. The real moments on plutonium, and their order, may be quite different, or they may vanish.", "The magnetic order is undecided, since the lowest states are too close to rank with confidence.", "A distortion to a lower symmetry strains the crystal by up to 1.1%, which is averaged out in the structure that is given.", "In r²SCAN+rVV10, a gap as narrow as this crystal's is often half the real one, or less."]}, "run_times": {"this_property": ["Our DFT code, r²SCAN+rVV10 single point with density of states (4 atoms, 8×8×8 k-mesh, 15×15×15 k-mesh for the density of states, spin-polarised): 2.3 min on 16 vCPUs (Intel Xeon)."]}}